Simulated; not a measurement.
{"formula": "Sb2O3", "space_group": "Fd-3m", "property": "relaxed structure and ground state", "method": {"name": "RPBE", "program": "dft", "in_general": "The crystal is relaxed with density functional theory in a plane-wave PAW code, using RPBE, a GGA functional, with spin. DFT starts from a learned potential's guess (PET-MAD or PET-OMat) where that lies near the starting structure, and from the starting structure too where the guess goes far. A few collinear magnetic orders are tried wherever a moment survives, and the relaxation keeps the starting symmetry unless such an order lowers it. All this is at 0 K, for perfectly ordered crystals, without zero-point energy, spin–orbit coupling, a Hubbard U or long-range dispersion forces."}, "caution": "Some of these results are doubtful; see the notes after them.", "structure": {"origin_choice": 2, "cell": {"a": 13.162}, "sites": [["Sb", "32e", 0.2219, 0.2219, 0.2219], ["O", "48f", 0.2879, 0.125, 0.125]], "relaxed_in": "RPBE", "starting_structure": "a measured one from the Crystallography Open Database", "before_relaxation": {"space_group": "Fd-3m", "origin_choice": 2, "cell": {"a": 11.152}, "sites": [["Sb", "32e", 0.2397, 0.2397, 0.2397], ["O", "48f", 0.3113, 0.125, 0.125]]}}, "values": {"volume_Å3_per_atom": 28.5, "density_g_per_cm3": 3.4, "formation_energy_eV_per_atom": -1.19, "band_gap_eV": 3.65, "least_direct_gap_eV": 3.68, "magnetic_order": "none"}, "measured": ["Measured at an unlisted temperature: a = 11.152 Å (Svensson, Acta Crystallographica B, 1975; COD 9007609). The relaxed volume is 64.4% larger. In the measured cell, the relaxed fractional coordinates put the farthest atom 0.34 Å from its measured place."], "notes_on_the_results": {"notes": ["Relaxed Sb₂O₃: space group Fd-3m, 20 atoms in the primitive cell, 28.50 Å³ per atom, 3.40 g/cm³", "Neighbours: Sb has 3 O at 2.00 Å [SbO₃ trigonal pyramid]. O has 2 Sb at 2.00 Å (129° apart). The shortest Sb–Sb distance is 3.61 Å.", "The strongest bonds, judged by their lengths, form separate Sb₄O₆ groups, and the shortest contact between those is O–O at 3.67 Å.", "DFT ends in this structure from a learned potential's guess, which lay near the starting structure.", "Formation energy: −1.190 eV per atom, from rhombohedral Sb (space group R-3m) and O₂ molecules.", "Magnetism: no moments survive from a start with parallel spins.", "Band gap (RPBE): 3.65 eV, indirect, from X to Γ. The least direct gap is 3.68 eV, at Γ."], "on_the_method": {"caveats": ["Its layers, chains or molecules are all but unbound in this functional, so its volume probably depends on where the relaxation stopped."]}}, "run_times": {"this_calculation": ["RPBE single point (20 atoms, 3×3×3 k-mesh, spin-polarised): 7 s on 4 vCPUs (AMD EPYC).", "RPBE relaxation, 3 runs (20 atoms): from 4 s (16 k-points, 2 steps) to 11 s (3×3×3 k-mesh, 10 steps) on 4 vCPUs (AMD EPYC), summing to 22 s.", "RPBE single point with band energies, 2 runs (20 atoms, 16 k-points): 7 s (bands at 16 k-points) and 9 s (bands at 22 k-points) on 4 vCPUs (AMD EPYC).", "Together these used 3.0 vCPU-minutes."]}}